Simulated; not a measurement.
{"material": "amorphous SiO₂/largely crystalline HfO₂ with an oxide layer of 50% Ag and 50% Sn", "family": "dipole layers between amorphous silica and largely crystalline hafnia", "design": {"dopant": "Ag", "codopant": "Sn", "share": 50}, "added_cations_1e14_per_cm2": {"Ag": 3.63, "Sn": 3.63}, "method": "Learned potentials made this structure. NEP89 quenched the two films, and PET-MAD relaxed them, and then, with every mass set to 25 u, melted the middle of the stack at 5000 K, held it at 3200 K for 4.5 ps, cooled it to 1400 K in 9 ps and then to 100 K, and relaxed it. r²SCAN at 500 eV (PAW, Γ point, dipole correction) then relaxed it for up to 12 steps, towards 0.12 eV/Å. Atoms tagged 0 stayed where the potentials put them, and those tagged 2 moved as one body. The undoped stacks' and crystalline oxides' values were calculated beforehand in the DFT code, with the same PAW files. A threshold shift is the vacuum step of a blank, which is the same stack with a layer of HfO₂, less this stack's.", "check_against_measurements": "This method missed its check: for six elements, differences between mean shifts were 0.32 V off, where 0.25 was allowed and predicting no change gives 0.44. That supports a large change's direction, and not its size. The other quantities are unchecked. No measured shift was compared for Ag. No measured shift was compared for Sn.", "limits": "There is no silicon channel, gate metal or fixed charge, and the layer was put at the interface by hand. The potentials have no explicit long-range electrostatics. PET-MAD's energies favour large dipoles more than r²SCAN's do, so it probably exaggerates differences between layers. The slab's free faces can set its gap. The melt's height is fixed by an assumed volume for each oxide, which the added thickness mostly repeats.", "note": "This is one small glass. Its step scatters from glass to glass by 0.6 to 1.2 V, depending on the layer, so only the mean of many is a prediction. A state's shares are as the DFT code divides it among the atoms, and another division would give other shares.", "zero_of_the_shifts": "The blank only adds HfO₂ to HfO₂, which should shift nothing, yet its vacuum step lies 0.26 ± 0.05 V from that of the stack with no layer, for an unknown cause. So the zero of these shifts is unsure by about that much, and those from the blank were mostly more negative than the measured ones.", "threshold_shift_of_all_cells_V": {"mean": -0.548, "standard_error": 0.089, "cells": 108, "mean_from_the_stack_with_no_layer": -0.274}, "left_out_of_the_mean_because": "the gap was under 0.2 eV", "r2SCAN": {"vacuum_step_hafnia_less_silica_eV": -0.765, "slab_gap_eV": 0.046, "highest_filled_state_shares": {"Si": 0.0, "O": 0.94, "Hf": 0.04, "Ag": 0.01, "Sn": 0.0}, "lowest_empty_state_shares": {"Si": 0.01, "O": 0.48, "Hf": 0.02, "Ag": 0.41, "Sn": 0.08}, "threshold_shift_V": -0.761, "largest_force_left_eV_per_angstrom": 0.087, "dopants": {"Ag": {"effective_coordination_number": 2.43, "oxygen_bond_angstrom": 2.189, "share_of_its_oxygens_on_Si": 0.62, "share_of_its_oxygens_on_Hf": 0.38}, "Sn": {"effective_coordination_number": 4.45, "oxygen_bond_angstrom": 2.008, "share_of_its_oxygens_on_Si": 0.41, "share_of_its_oxygens_on_Hf": 0.53}}, "Si_O_Si_bridges": 43, "oxygens_on_one_Si": 10, "O_O_bonds": 0}, "structure_from_the_learned_potentials": {"cell_angstrom": [10.5, 10.5, 29.0], "elements": "Si Si O O Si O Si O Si Si O O O O O O Si O O Si O O Si O O O O O Si O O O O Si O O Si Si O O Si O Si Si O O Si Si O O O O O O Si O O O O O O O Si O O Si O Si Si O O Si O O O Hf Hf O Hf Hf O Hf Hf O O O O O O Hf O O O O O O O O O Hf Hf O O O Hf Hf O O O Hf O O O O Hf O Hf O O Hf Hf O Hf Hf Hf Hf O O O O O Hf O Hf O O O O O Hf O O O Hf Ag O O O Sn O O Sn O O Ag Sn O O Ag Sn O Ag", "tags": "101011110001111000100001101100000001100111100011101010011100011000010001112212221112122122111221222121121112122221211122121121211122221121211122111111111111111111", "positions_angstrom": [[10.383, 5.127, 10.877], [3.743, 7.962, 6.206], [2.615, 2.03, 13.063], [6.683, 7.696, 8.101], [1.432, 5.935, 13.25], [1.343, 7.945, 9.482], [6.862, 10.122, 11.934], [2.685, 5.592, 9.227], [7.82, 4.75, 7.259], [2.595, 2.684, 7.535], [5.491, 1.182, 6.372], [5.138, 5.755, 12.774], [4.718, 4.185, 17.818], [8.284, 0.419, 11.675], [7.152, 8.701, 12.587], [7.615, 5.301, 8.777], [2.109, 6.927, 8.515], [10.08, 1.79, 8.372], [6.197, 6.465, 10.574], [6.416, 6.373, 8.985], [4.412, 10.348, 8.334], [3.906, 3.559, 7.854], [4.159, 0.345, 6.798], [0.232, 1.182, 10.777], [8.368, 2.818, 13.53], [9.396, 4.462, 7.095], [4.159, 1.187, 10.562], [6.118, 9.962, 10.461], [6.806, 7.455, 6.489], [1.114, 6.364, 7.383], [6.284, 1.548, 8.869], [2.072, 2.208, 8.971], [2.573, 7.153, 5.354], [4.028, 4.717, 8.975], [5.128, 5.672, 8.322], [0.218, 3.79, 10.017], [10.215, 7.95, 9.574], [6.64, 1.864, 7.303], [7.368, 5.939, 6.233], [4.84, 6.177, 15.409], [2.461, 3.175, 14.187], [9.333, 4.762, 12.017], [9.848, 10.496, 11.512], [9.496, 8.738, 6.561], [3.752, 9.564, 5.906], [1.523, 3.654, 6.862], [4.214, 5.564, 14.072], [0.54, 2.245, 9.587], [4.596, 4.342, 10.464], [0.493, 5.216, 5.166], [9.886, 5.844, 15.968], [6.892, 3.44, 7.026], [1.211, 5.649, 11.679], [9.544, 8.254, 8.122], [1.056, 6.641, 5.791], [9.844, 6.43, 10.045], [9.835, 9.112, 10.615], [2.906, 6.43, 13.639], [3.296, 7.754, 7.77], [2.926, 1.389, 6.645], [8.011, 1.134, 6.906], [0.02, 10.191, 12.944], [5.688, 5.135, 11.401], [10.473, 7.84, 5.609], [5.292, 7.533, 5.873], [9.605, 1.288, 6.878], [10.063, 10.273, 6.496], [5.246, 0.504, 9.578], [0.107, 3.94, 6.158], [7.954, 8.522, 6.019], [10.096, 2.412, 5.769], [8.05, 4.266, 12.897], [5.82, 2.359, 20.19], [6.849, 4.098, 11.788], [1.898, 3.985, 22.017], [8.618, 0.484, 23.399], [5.506, 0.449, 19.615], [4.616, 7.49, 21.824], [3.371, 0.486, 23.409], [6.032, 2.236, 22.298], [5.344, 0.577, 17.61], [0.783, 0.788, 16.337], [0.681, 4.336, 16.305], [9.869, 3.988, 21.813], [0.581, 1.998, 20.256], [9.868, 0.487, 21.817], [4.667, 2.24, 23.775], [6.196, 9.055, 20.147], [4.617, 0.49, 21.821], [0.785, 5.736, 22.299], [2.302, 5.377, 16.485], [3.107, 7.929, 17.73], [7.969, 0.429, 15.571], [9.866, 7.488, 21.814], [1.897, 7.488, 22.019], [10.059, 2.405, 15.926], [9.915, 2.239, 23.773], [7.475, 9.237, 23.823], [7.475, 5.732, 23.828], [7.023, 9.975, 16.937], [6.032, 9.236, 22.301], [0.105, 9.355, 15.63], [3.211, 2.294, 19.775], [2.225, 2.237, 23.834], [1.85, 7.36, 19.51], [9.252, 1.08, 19.687], [0.725, 5.818, 20.254], [2.226, 9.237, 23.833], [7.585, 0.282, 18.791], [3.37, 7.487, 23.411], [7.147, 0.486, 22.007], [4.617, 3.994, 21.823], [1.897, 0.487, 22.021], [1.281, 9.274, 20.185], [0.784, 2.236, 22.302], [5.362, 9.138, 16.095], [6.796, 7.098, 19.44], [3.243, 5.766, 19.301], [9.916, 9.233, 23.773], [8.621, 7.483, 23.4], [9.652, 4.555, 19.669], [7.474, 2.234, 23.822], [3.734, 9.754, 17.101], [2.004, 0.706, 19.523], [0.784, 9.236, 22.302], [9.892, 7.706, 16.628], [7.147, 3.986, 22.008], [10.459, 0.525, 18.177], [0.224, 4.062, 18.138], [1.94, 2.576, 15.581], [7.144, 7.484, 22.015], [3.37, 3.986, 23.41], [9.916, 5.734, 23.77], [8.62, 3.984, 23.398], [0.463, 7.527, 18.165], [5.812, 6.84, 17.805], [4.667, 5.737, 23.785], [8.121, 8.304, 17.251], [2.224, 5.737, 23.83], [4.315, 3.928, 19.752], [3.727, 10.044, 19.248], [8.445, 6.026, 19.216], [4.669, 9.239, 23.779], [6.03, 5.734, 22.306], [7.221, 5.88, 16.106], [3.861, 3.986, 14.233], [1.28, 4.416, 13.963], [2.898, 9.448, 12.636], [8.134, 2.396, 15.426], [2.464, 10.106, 15.376], [0.573, 7.262, 13.731], [3.856, 0.635, 12.409], [2.363, 0.788, 17.54], [5.773, 0.467, 12.869], [8.698, 7.335, 13.297], [1.396, 9.157, 13.926], [8.594, 2.843, 19.54], [5.861, 5.596, 20.245], [5.974, 8.139, 14.286], [3.984, 6.057, 17.337], [7.759, 5.394, 13.992], [6.385, 3.325, 16.952]]}, "structure_after_r2SCAN": {"cell_angstrom": [10.5, 10.5, 29.0], "elements": "Si Si O O Si O Si O Si Si O O O O O O Si O O Si O O Si O O O O O Si O O O O Si O O Si Si O O Si O Si Si O O Si Si O O O O O O Si O O O O O O O Si O O Si O Si Si O O Si O O O Hf Hf O Hf Hf O Hf Hf O O O O O O Hf O O O O O O O O O Hf Hf O O O Hf Hf O O O Hf O O O O Hf O Hf O O Hf Hf O Hf Hf Hf Hf O O O O O Hf O Hf O O O O O Hf O O O Hf Ag O O O Sn O O Sn O O Ag Sn O O Ag Sn O Ag", "tags": "101011110001111000100001101100000001100111100011101010011100011000010001112212221112122122111221222121121112122221211122121121211122221121211122111111111111111111", "positions_angstrom": [[10.362, 5.121, 10.848], [3.743, 7.962, 6.206], [2.638, 1.983, 12.993], [6.683, 7.696, 8.101], [1.423, 5.882, 13.185], [1.339, 7.939, 9.488], [6.866, 10.109, 11.932], [2.686, 5.59, 9.226], [7.82, 4.75, 7.259], [2.595, 2.684, 7.535], [5.491, 1.182, 6.372], [5.176, 5.775, 12.759], [4.768, 4.083, 17.688], [8.289, 0.394, 11.688], [7.17, 8.683, 12.594], [7.615, 5.301, 8.777], [2.109, 6.927, 8.515], [10.08, 1.79, 8.372], [6.212, 6.466, 10.576], [6.416, 6.373, 8.985], [4.412, 10.348, 8.334], [3.906, 3.559, 7.854], [4.159, 0.345, 6.798], [0.235, 1.154, 10.768], [8.426, 2.756, 13.426], [9.396, 4.462, 7.095], [4.181, 1.182, 10.555], [6.133, 9.944, 10.458], [6.806, 7.455, 6.489], [1.114, 6.364, 7.383], [6.284, 1.548, 8.869], [2.072, 2.208, 8.971], [2.573, 7.153, 5.354], [4.028, 4.717, 8.975], [5.128, 5.672, 8.322], [0.158, 3.754, 10.036], [10.213, 7.945, 9.565], [6.64, 1.864, 7.303], [7.368, 5.939, 6.233], [4.843, 6.188, 15.318], [2.492, 3.13, 14.107], [9.311, 4.86, 12.04], [9.853, 10.474, 11.505], [9.496, 8.738, 6.561], [3.752, 9.564, 5.906], [1.523, 3.654, 6.862], [4.193, 5.542, 14.007], [0.54, 2.226, 9.586], [4.599, 4.341, 10.467], [0.493, 5.216, 5.166], [9.938, 5.782, 15.924], [6.892, 3.44, 7.026], [1.215, 5.608, 11.617], [9.544, 8.254, 8.122], [1.056, 6.641, 5.791], [9.83, 6.423, 10.024], [9.814, 9.087, 10.621], [2.896, 6.398, 13.552], [3.296, 7.754, 7.77], [2.926, 1.389, 6.645], [8.011, 1.134, 6.906], [0.046, 10.165, 12.93], [5.695, 5.135, 11.381], [10.473, 7.84, 5.609], [5.292, 7.533, 5.873], [9.605, 1.288, 6.878], [10.063, 10.273, 6.496], [5.26, 0.492, 9.569], [0.107, 3.94, 6.158], [7.954, 8.522, 6.019], [10.096, 2.412, 5.769], [8.066, 4.221, 12.874], [5.935, 2.314, 20.045], [6.856, 4.101, 11.79], [2.022, 3.936, 21.901], [8.741, 0.435, 23.283], [5.648, 0.393, 19.511], [4.74, 7.441, 21.707], [3.495, 0.437, 23.292], [6.156, 2.187, 22.182], [5.482, 0.587, 17.464], [0.885, 0.729, 16.257], [0.762, 4.303, 16.238], [9.992, 3.939, 21.697], [0.678, 1.954, 20.124], [9.991, 0.438, 21.7], [4.791, 2.19, 23.659], [6.32, 8.971, 19.988], [4.74, 0.441, 21.705], [0.908, 5.687, 22.182], [2.387, 5.35, 16.365], [3.287, 7.878, 17.649], [8.065, 0.338, 15.436], [9.99, 7.438, 21.698], [2.021, 7.439, 21.902], [10.136, 2.371, 15.829], [10.039, 2.19, 23.657], [7.599, 9.188, 23.706], [7.598, 5.683, 23.712], [7.156, 9.914, 16.864], [6.156, 9.187, 22.184], [0.189, 9.297, 15.574], [3.303, 2.256, 19.698], [2.348, 2.188, 23.718], [1.976, 7.316, 19.447], [9.366, 1.026, 19.586], [0.851, 5.771, 20.132], [2.349, 9.188, 23.717], [7.696, 0.24, 18.682], [3.493, 7.437, 23.294], [7.27, 0.437, 21.891], [4.741, 3.945, 21.707], [2.021, 0.437, 21.904], [1.413, 9.236, 20.071], [0.908, 2.187, 22.186], [5.514, 9.045, 16.046], [6.967, 7.024, 19.32], [3.367, 5.713, 19.218], [10.04, 9.184, 23.657], [8.744, 7.434, 23.284], [9.803, 4.467, 19.591], [7.597, 2.185, 23.706], [3.845, 9.714, 16.992], [2.125, 0.656, 19.439], [0.907, 9.186, 22.186], [9.986, 7.637, 16.583], [7.271, 3.937, 21.892], [10.523, 0.475, 18.048], [0.383, 3.986, 18.06], [2.016, 2.533, 15.516], [7.267, 7.435, 21.899], [3.493, 3.937, 23.293], [10.039, 5.685, 23.654], [8.744, 3.935, 23.282], [0.624, 7.508, 18.062], [6.02, 6.602, 17.623], [4.79, 5.688, 23.669], [8.212, 8.226, 17.209], [2.347, 5.688, 23.713], [4.428, 3.86, 19.664], [3.874, 10.024, 19.111], [8.611, 5.956, 19.123], [4.792, 9.19, 23.663], [6.153, 5.685, 22.19], [7.12, 5.682, 16.028], [3.89, 3.957, 14.137], [1.303, 4.357, 13.883], [2.881, 9.373, 12.532], [8.235, 2.293, 15.315], [2.568, 10.033, 15.275], [0.551, 7.199, 13.668], [3.85, 0.558, 12.363], [2.459, 0.719, 17.449], [5.763, 0.413, 12.883], [8.719, 7.287, 13.228], [1.42, 9.091, 13.865], [8.694, 2.783, 19.365], [6.003, 5.553, 20.112], [6.029, 7.968, 14.232], [4.053, 5.979, 17.272], [7.785, 5.288, 14.072], [6.453, 3.126, 16.957]]}, "run_times": ["melt and quench of 2 cells with the learned potential PET-MAD, 64 runs (162 atoms): 2,588 to 4,811 s each on 4 vCPUs (AMD EPYC, Intel Xeon).", "r²SCAN relaxation, 127 runs (162 atoms): 123 to 1,212 s each on 16 vCPUs (AMD EPYC, Intel Xeon).", "HSE06 single point, 3 runs (162 atoms): 427 to 565 s each on 16 vCPUs (AMD EPYC)."]}